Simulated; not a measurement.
{"material": "amorphous SiO₂/largely crystalline HfO₂ with an oxide layer of 75% Nb and 25% Ba", "family": "dipole layers between amorphous silica and largely crystalline hafnia", "design": {"dopant": "Nb", "codopant": "Ba", "share": 25}, "added_cations_1e14_per_cm2": {"Ba": 1.81, "Nb": 5.44}, "method": "Learned potentials made this structure. NEP89 quenched the two films, and PET-MAD relaxed them, and then, with every mass set to 25 u, melted the middle of the stack at 5000 K, held it at 3200 K for 4.5 ps, cooled it to 1400 K in 9 ps and then to 100 K, and relaxed it. r²SCAN at 500 eV (PAW, Γ point, dipole correction) then relaxed it for up to 12 steps, towards 0.12 eV/Å. Atoms tagged 0 stayed where the potentials put them, and those tagged 2 moved as one body. The undoped stacks' and crystalline oxides' values were calculated beforehand in the DFT code, with the same PAW files. A threshold shift is the vacuum step of a blank, which is the same stack with a layer of HfO₂, less this stack's.", "check_against_measurements": "This method missed its check: for six elements, differences between mean shifts were 0.32 V off, where 0.25 was allowed and predicting no change gives 0.44. That supports a large change's direction, and not its size. The other quantities are unchecked. No measured shift was compared for Ba. No measured shift was compared for Nb.", "limits": "There is no silicon channel, gate metal or fixed charge, and the layer was put at the interface by hand. The potentials have no explicit long-range electrostatics. PET-MAD's energies favour large dipoles more than r²SCAN's do, so it probably exaggerates differences between layers. The slab's free faces can set its gap. The melt's height is fixed by an assumed volume for each oxide, which the added thickness mostly repeats.", "note": "This is one small glass. Its step scatters from glass to glass by 0.6 to 1.2 V, depending on the layer, so only the mean of many is a prediction. A state's shares are as the DFT code divides it among the atoms, and another division would give other shares.", "zero_of_the_shifts": "The blank only adds HfO₂ to HfO₂, which should shift nothing, yet its vacuum step lies 0.26 ± 0.05 V from that of the stack with no layer, for an unknown cause. So the zero of these shifts is unsure by about that much, and those from the blank were mostly more negative than the measured ones.", "threshold_shift_of_all_cells_V": {"mean": -0.672, "standard_error": 0.066, "cells": 127, "mean_from_the_stack_with_no_layer": -0.406}, "r2SCAN": {"vacuum_step_hafnia_less_silica_eV": -0.64, "slab_gap_eV": 3.143, "highest_filled_state_shares": {"Si": 0.0, "O": 0.96, "Hf": 0.0, "Nb": 0.03, "Ba": 0.02}, "lowest_empty_state_shares": {"Si": 0.0, "O": 0.3, "Hf": 0.01, "Nb": 0.68, "Ba": 0.0}, "threshold_shift_V": -0.886, "largest_force_left_eV_per_angstrom": 0.08, "dopants": {"Ba": {"effective_coordination_number": 6.94, "oxygen_bond_angstrom": 2.819, "share_of_its_oxygens_on_Si": 0.07, "share_of_its_oxygens_on_Hf": 0.53}, "Nb": {"effective_coordination_number": 4.35, "oxygen_bond_angstrom": 1.911, "share_of_its_oxygens_on_Si": 0.1, "share_of_its_oxygens_on_Hf": 0.43}}, "Si_O_Si_bridges": 47, "oxygens_on_one_Si": 2, "O_O_bonds": 0}, "structure_from_the_learned_potentials": {"cell_angstrom": [10.5, 10.5, 30.0], "elements": "Si Si O O Si O Si O Si Si O O O O O O Si O O Si O O Si O O O O O Si O O O O Si O O Si Si O O Si O Si Si O O Si Si O O O O O O Si O O O O O O O Si O O Si O Si Si O O Si O O O Hf Hf O Hf Hf O Hf Hf O O O O O O Hf O O O O O O O O O Hf Hf O O O Hf Hf O O O Hf O O O O Hf O Hf O O Hf Hf O Hf Hf Hf Hf O O O O O Hf O Hf O O O O O Hf O O O Hf O Nb O O Nb O O O Nb Nb O Nb Ba O O O O O O Ba O O Nb O O", "tags": "1010111100011110001000011011000000011001111000111010100111000110000100011122122211121221221112212221211211121222212111221211212111222211212111221111111111111111111111111", "positions_angstrom": [[1.027, 3.918, 12.09], [3.743, 7.962, 6.266], [9.77, 7.397, 13.142], [6.683, 7.696, 8.162], [9.36, 6.216, 12.064], [1.255, 7.823, 9.594], [6.594, 9.801, 12.013], [2.71, 5.62, 9.319], [7.82, 4.75, 7.32], [2.595, 2.684, 7.596], [5.491, 1.182, 6.433], [2.854, 0.797, 12.706], [5.106, 5.616, 12.611], [5.502, 0.308, 12.732], [6.153, 9.847, 10.432], [7.615, 5.301, 8.838], [2.109, 6.927, 8.576], [10.08, 1.79, 8.432], [6.124, 6.778, 10.541], [6.416, 6.373, 9.046], [4.412, 10.348, 8.395], [3.906, 3.559, 7.915], [4.159, 0.345, 6.858], [8.14, 10.402, 12.112], [6.426, 8.243, 12.575], [9.396, 4.462, 7.156], [4.516, 2.891, 12.736], [4.334, 1.245, 10.63], [6.806, 7.455, 6.55], [1.114, 6.364, 7.444], [6.284, 1.548, 8.929], [2.072, 2.208, 9.032], [2.573, 7.153, 5.414], [4.028, 4.717, 9.036], [5.128, 5.672, 8.383], [0.604, 3.53, 10.56], [10.14, 7.986, 9.688], [6.64, 1.864, 7.364], [7.368, 5.939, 6.294], [2.543, 4.565, 12.218], [1.425, 1.068, 13.441], [10.379, 5.014, 12.496], [9.73, 10.458, 11.669], [9.496, 8.738, 6.622], [3.752, 9.564, 5.966], [1.523, 3.654, 6.923], [4.317, 1.324, 12.243], [0.554, 2.149, 9.686], [4.508, 4.171, 10.473], [0.493, 5.216, 5.226], [7.784, 5.925, 12.381], [6.892, 3.44, 7.087], [0.992, 2.612, 13.079], [9.544, 8.254, 8.183], [1.056, 6.641, 5.852], [9.55, 6.693, 10.515], [9.877, 9.193, 10.697], [10.412, 1.149, 10.795], [3.296, 7.754, 7.831], [2.926, 1.389, 6.705], [8.011, 1.134, 6.966], [0.187, 0.046, 13.011], [4.17, 4.355, 12.048], [10.473, 7.84, 5.669], [5.292, 7.533, 5.934], [9.605, 1.288, 6.938], [10.063, 10.273, 6.557], [5.3, 0.459, 9.602], [0.107, 3.94, 6.218], [7.954, 8.522, 6.08], [10.096, 2.412, 5.83], [6.332, 6.641, 12.125], [1.692, 6.0, 17.291], [6.841, 0.101, 14.946], [1.876, 4.051, 22.956], [8.596, 0.55, 24.338], [7.046, 2.294, 19.398], [4.595, 7.556, 22.763], [3.349, 0.552, 24.348], [6.01, 2.302, 23.238], [1.485, 7.536, 15.177], [1.718, 9.326, 19.376], [1.78, 2.339, 19.309], [9.847, 4.054, 22.752], [0.499, 2.31, 21.075], [9.846, 0.553, 22.756], [4.645, 2.306, 24.714], [3.203, 9.272, 20.797], [4.595, 0.556, 22.76], [0.763, 5.802, 23.238], [6.431, 7.926, 15.619], [8.302, 7.612, 18.805], [8.286, 0.568, 19.128], [9.844, 7.554, 22.753], [1.876, 7.554, 22.958], [3.879, 9.124, 16.038], [9.894, 2.305, 24.712], [7.454, 9.303, 24.762], [7.453, 5.798, 24.767], [7.025, 9.369, 19.523], [6.01, 9.302, 23.24], [3.21, 5.873, 20.71], [7.009, 5.833, 17.356], [2.203, 2.303, 24.773], [9.659, 7.556, 20.634], [9.643, 0.596, 20.664], [3.119, 7.672, 18.736], [2.204, 9.303, 24.773], [0.493, 9.344, 21.095], [3.348, 7.552, 24.35], [7.125, 0.552, 22.946], [4.595, 4.06, 22.762], [1.875, 0.552, 22.96], [3.201, 2.257, 20.781], [0.762, 2.302, 23.242], [5.777, 0.553, 19.209], [6.978, 5.781, 19.462], [5.706, 5.772, 21.109], [9.894, 9.299, 24.712], [8.599, 7.549, 24.339], [9.627, 4.07, 20.619], [7.452, 2.3, 24.761], [4.352, 0.547, 20.616], [4.356, 7.564, 20.614], [0.762, 9.302, 23.241], [1.714, 5.729, 19.278], [7.126, 4.052, 22.948], [1.696, 0.74, 15.008], [5.714, 2.322, 21.082], [8.466, 5.872, 20.823], [7.122, 7.55, 22.954], [3.348, 4.052, 24.349], [9.894, 5.8, 24.709], [8.598, 4.05, 24.337], [0.479, 5.781, 21.072], [0.487, 0.585, 19.143], [4.645, 5.803, 24.724], [7.178, 2.408, 17.351], [2.202, 5.803, 24.769], [4.334, 4.048, 20.623], [9.467, 3.203, 15.956], [8.479, 2.358, 20.868], [4.647, 9.305, 24.719], [6.008, 5.8, 23.245], [8.271, 4.117, 18.989], [7.988, 3.99, 16.58], [0.574, 7.573, 19.227], [4.555, 0.985, 16.422], [2.711, 0.439, 16.677], [5.714, 9.329, 21.129], [6.8, 4.098, 15.277], [2.002, 2.078, 17.234], [10.184, 7.356, 14.983], [2.845, 7.404, 16.731], [1.64, 9.456, 17.263], [5.754, 9.887, 16.086], [4.503, 3.8, 16.581], [4.132, 6.353, 16.191], [5.837, 7.579, 19.257], [3.061, 0.462, 18.876], [5.722, 4.07, 19.146], [7.073, 9.412, 17.431], [0.511, 4.021, 19.144], [9.376, 0.769, 16.631], [8.494, 9.252, 20.885], [9.262, 8.674, 15.871], [7.736, 7.504, 16.804], [3.033, 4.034, 18.99], [9.098, 6.138, 15.928]]}, "structure_after_r2SCAN": {"cell_angstrom": [10.5, 10.5, 30.0], "elements": "Si Si O O Si O Si O Si Si O O O O O O Si O O Si O O Si O O O O O Si O O O O Si O O Si Si O O Si O Si Si O O Si Si O O O O O O Si O O O O O O O Si O O Si O Si Si O O Si O O O Hf Hf O Hf Hf O Hf Hf O O O O O O Hf O O O O O O O O O Hf Hf O O O Hf Hf O O O Hf O O O O Hf O Hf O O Hf Hf O Hf Hf Hf Hf O O O O O Hf O Hf O O O O O Hf O O O Hf O Nb O O Nb O O O Nb Nb O Nb Ba O O O O O O Ba O O Nb O O", "tags": "1010111100011110001000011011000000011001111000111010100111000110000100011122122211121221221112212221211211121222212111221211212111222211212111221111111111111111111111111", "positions_angstrom": [[1.044, 4.092, 11.968], [3.743, 7.962, 6.266], [9.766, 7.669, 13.07], [6.683, 7.696, 8.162], [9.387, 6.406, 12.093], [1.264, 7.83, 9.593], [6.597, 9.805, 12.004], [2.712, 5.62, 9.317], [7.82, 4.75, 7.32], [2.595, 2.684, 7.596], [5.491, 1.182, 6.433], [2.837, 0.893, 12.748], [5.135, 5.628, 12.598], [5.487, 0.283, 12.737], [6.172, 9.858, 10.422], [7.615, 5.301, 8.838], [2.109, 6.927, 8.576], [10.08, 1.79, 8.432], [6.153, 6.77, 10.548], [6.416, 6.373, 9.046], [4.412, 10.348, 8.395], [3.906, 3.559, 7.915], [4.159, 0.345, 6.858], [8.154, 10.401, 12.112], [6.438, 8.26, 12.566], [9.396, 4.462, 7.156], [4.551, 2.913, 12.704], [4.328, 1.228, 10.643], [6.806, 7.455, 6.55], [1.114, 6.364, 7.444], [6.284, 1.548, 8.929], [2.072, 2.208, 9.032], [2.573, 7.153, 5.414], [4.028, 4.717, 9.036], [5.128, 5.672, 8.383], [0.618, 3.684, 10.439], [10.158, 8.078, 9.686], [6.64, 1.864, 7.364], [7.368, 5.939, 6.294], [2.592, 4.64, 12.161], [1.396, 1.285, 13.401], [10.469, 5.233, 12.403], [9.738, 10.564, 11.653], [9.496, 8.738, 6.622], [3.752, 9.564, 5.966], [1.523, 3.654, 6.923], [4.324, 1.341, 12.257], [0.539, 2.238, 9.672], [4.546, 4.167, 10.452], [0.493, 5.216, 5.226], [7.839, 6.0, 12.414], [6.892, 3.44, 7.087], [0.936, 2.77, 12.91], [9.544, 8.254, 8.183], [1.056, 6.641, 5.852], [9.476, 6.867, 10.529], [9.991, 9.375, 10.608], [10.349, 1.333, 10.836], [3.296, 7.754, 7.831], [2.926, 1.389, 6.705], [8.011, 1.134, 6.966], [0.206, 0.16, 13.006], [4.212, 4.372, 12.021], [10.473, 7.84, 5.669], [5.292, 7.533, 5.934], [9.605, 1.288, 6.938], [10.063, 10.273, 6.557], [5.299, 0.46, 9.607], [0.107, 3.94, 6.218], [7.954, 8.522, 6.08], [10.096, 2.412, 5.83], [6.37, 6.654, 12.135], [1.659, 6.979, 17.234], [6.68, 1.282, 14.915], [1.755, 5.082, 22.866], [8.474, 1.58, 24.248], [6.947, 3.319, 19.31], [4.473, 8.586, 22.673], [3.228, 1.583, 24.258], [5.889, 3.332, 23.148], [1.427, 8.514, 15.101], [1.623, 10.314, 19.329], [1.66, 3.354, 19.214], [9.725, 5.085, 22.662], [0.392, 3.336, 20.977], [9.724, 1.583, 22.666], [4.524, 3.336, 24.624], [3.112, 10.292, 20.736], [4.474, 1.586, 22.67], [0.641, 6.833, 23.148], [6.359, 9.049, 15.585], [8.246, 8.701, 18.707], [8.195, 1.616, 19.062], [9.722, 8.584, 22.663], [1.754, 8.584, 22.868], [3.836, 10.158, 16.141], [9.772, 3.335, 24.622], [7.332, 10.334, 24.672], [7.331, 6.828, 24.677], [6.952, 10.406, 19.439], [5.888, 10.333, 23.15], [3.117, 6.875, 20.645], [7.011, 6.912, 17.241], [2.081, 3.333, 24.683], [9.552, 8.585, 20.552], [9.548, 1.629, 20.583], [3.039, 8.658, 18.712], [2.082, 10.333, 24.682], [0.381, 10.365, 21.01], [3.226, 8.583, 24.26], [7.003, 1.582, 22.856], [4.474, 5.09, 22.672], [1.754, 1.583, 22.87], [3.096, 3.256, 20.668], [0.641, 3.332, 23.152], [5.669, 1.567, 19.074], [6.878, 6.817, 19.34], [5.61, 6.809, 20.998], [9.773, 10.329, 24.622], [8.477, 8.579, 24.249], [9.518, 5.099, 20.529], [7.33, 3.33, 24.671], [4.259, 1.557, 20.521], [4.274, 8.579, 20.52], [0.64, 10.332, 23.151], [1.624, 6.738, 19.225], [7.004, 5.083, 22.858], [1.556, 1.328, 14.995], [5.606, 3.343, 20.971], [8.356, 6.904, 20.704], [7.0, 8.58, 22.864], [3.226, 5.082, 24.259], [9.772, 6.83, 24.619], [8.477, 5.08, 24.247], [0.366, 6.795, 20.988], [0.402, 1.588, 19.067], [4.523, 6.833, 24.634], [7.059, 3.408, 17.258], [2.08, 6.833, 24.679], [4.236, 5.064, 20.526], [9.34, 4.243, 15.868], [8.368, 3.402, 20.787], [4.525, 10.335, 24.628], [5.886, 6.83, 23.155], [8.167, 5.132, 18.876], [7.868, 5.008, 16.533], [0.487, 8.57, 19.165], [4.407, 2.038, 16.33], [2.618, 1.369, 16.676], [5.62, 10.363, 21.027], [6.676, 5.173, 15.232], [1.834, 3.022, 17.122], [10.143, 8.303, 14.833], [2.776, 8.401, 16.685], [1.544, 10.36, 17.243], [5.701, 11.008, 16.099], [4.338, 4.826, 16.506], [4.087, 7.392, 16.12], [5.762, 8.621, 19.143], [2.974, 1.439, 18.777], [5.621, 5.117, 19.032], [7.119, 10.516, 17.338], [0.408, 5.033, 19.056], [9.322, 1.792, 16.524], [8.39, 10.286, 20.817], [9.125, 9.682, 15.568], [7.719, 8.606, 16.701], [2.93, 5.034, 18.904], [9.172, 7.192, 15.955]]}, "run_times": ["melt and quench of 2 cells with the learned potential PET-MAD, 64 runs (169 atoms): 2,236 to 5,344 s each on 4 vCPUs (AMD EPYC, Intel Xeon).", "r²SCAN relaxation, 127 runs (169 atoms): 127 to 1,087 s each on 16 vCPUs (AMD EPYC, Intel Xeon).", "HSE06 single point, 4 runs (169 atoms): 777 to 958 s each on 16 vCPUs (Intel Xeon)."]}